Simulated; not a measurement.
{"formula": "Ta2CrRh", "space_group": "P4/mmm", "property": "relaxed structure and formation energy", "method": {"name": "r²SCAN", "program": "dft", "known_error": "On alloys and other crystals with few anions or none in our tests, it missed measured formation enthalpies by 0.05 eV per atom and volumes by 1.5% on average. Its competing phases and elements may have used any of our builds. Put on one zero, their energies agreed within 0.13 meV per atom in nine of ten, but about one magnetic run in fifty ended in another state."}, "notes": ["A learned potential took the relaxation's first steps, and DFT finished it. No distortion of lower symmetry was looked for, except any that an order of spins or orbitals brings, so the crystal may be unstable against one.", "The values with spin–orbit coupling rest on a further run, with no atom moved. All the others leave it out.", "The hull is built from a list of measured and predicted phases of these elements, in the same method. Most of those were relaxed by a learned potential and then loosely by DFT, which in a few left the potential's cell as it was.", "In our tests the cohesive energies of 22 transition metals missed by 0.4 eV per atom on average, and a compound carries its elements' errors in proportion.", "The states at the Fermi level are averaged over about 0.1 eV.", "The formation energy is relative to bcc Ta, antiferromagnetic bcc Cr and fcc Rh.", "Our list of phases has no other structure of this formula, so none was compared.", "r²SCAN puts the magnetic metals Cr, Fe and Co too low in energy beside many of their compounds, so one that has been made can seem unstable, most of all where that element is among its competing phases. In our tests, the formation energies of CoSb, Co₂P, Zr₂Co, HfCo₂, FeGe, FeSi and Cr₃Si lay about 0.1 to 0.2 eV per atom above measured ones, but those of Pt's alloys with Cr or Fe (CrPt₃, FePt, FePt₃ and Fe₃Pt) lay about as far below."], "structure": {"cell": {"a": 3.116, "c": 6.266}, "sites": [["Ta", "2g", 0, 0, 0.2354], ["Cr", "1c", 0.5, 0.5, 0], ["Rh", "1d", 0.5, 0.5, 0.5]], "relaxed_in": "r²SCAN", "before_relaxation": {"source": "a calculated one from the Alexandria database", "space_group": "P4/mmm", "cell": {"a": 3.136, "c": 6.306}, "sites": [["Ta", "2g", 0, 0, 0.2348], ["Cr", "1c", 0.5, 0.5, 0], ["Rh", "1d", 0.5, 0.5, 0.5]]}}, "values": {"formation_energy_eV_per_atom": -0.247, "energy_above_hull_meV_per_atom": 66, "cohesive_energy_eV_per_atom": 6.46, "band_gap_eV": 0.0, "states_at_fermi_level_per_eV_per_atom": 0.73, "unenhanced_sommerfeld_coefficient_mJ_per_K2_per_mol_of_atoms": 1.72, "density_g_per_cm3": 14.11, "volume_Å3_per_atom": 15.21, "magnetic_order": "none", "formation_energy_with_spin_orbit_eV_per_atom": -0.256, "band_gap_with_spin_orbit_eV": 0.0, "states_at_fermi_level_with_spin_orbit_per_eV_per_atom": 0.74, "dimensions_of_bonding": 3, "is_polar": false, "nearest_neighbours_Å": {"Ta–Cr": 2.65, "Ta–Rh": 2.76}, "neighbours": {"Ta": "4 Cr at 2.65 Å, 4 Rh at 2.76 Å and 6 Ta (1 at 2.95, 4 at 3.12 and 1 at 3.32 Å)", "Cr": "8 Ta at 2.65 Å, 4 Cr at 3.12 Å and 2 Rh at 3.13 Å", "Rh": "8 Ta at 2.76 Å, 4 Rh at 3.12 Å and 2 Cr at 3.13 Å"}, "lowest_mixture_of_other_formulas": [{"formula": "Ta3Rh", "space_group": "Pm-3n", "share_of_atoms": 0.6, "formation_energy_eV_per_atom": -0.364, "structure_is_by_analogy": true}, {"formula": "Cr", "share_of_atoms": 0.25}, {"formula": "TaRh2", "space_group": "I4_1/amd", "share_of_atoms": 0.15, "formation_energy_eV_per_atom": -0.633, "structure_is_from": "our own calculations"}], "energy_above_that_mixture_meV_per_atom": 66}, "notes_on_the_results": {"notes": ["No lower state came from starting with parallel or opposed spins."]}, "run_times": {"relaxation_and_ground_state": ["The learned potential PET-OMat, first guess at the structure, which DFT may not use (4 atoms): 13 s on 4 vCPUs (AMD EPYC).", "r²SCAN single point, 23 runs: from 6 s (4 atoms, 512 k-points, light settings) to 26 s (8 atoms, 256 k-points, spin-polarised, light settings) on 4 vCPUs (AMD EPYC), summing to 5.5 min.", "r²SCAN single point (16 atoms, 128 k-points, spin-polarised, light settings): 15 s on 16 vCPUs (AMD EPYC).", "r²SCAN relaxation (4 atoms, 576 k-points, 5 steps): 10 s on 4 vCPUs (AMD EPYC).", "r²SCAN relaxation (4 atoms, 3,388 k-points, 5 steps): 11 s on 16 vCPUs (AMD EPYC).", "r²SCAN single point with band energies (4 atoms, 810 k-points, bands at 306 k-points): 11 s on 4 vCPUs (AMD EPYC).", "r²SCAN single point with density of states (4 atoms, 2,250 k-points): 14 s on 4 vCPUs (AMD EPYC).", "r²SCAN+SOC single point with density of states (4 atoms, 2,250 k-points): 16 s on 16 vCPUs (AMD EPYC).", "Together these used 36 vCPU-minutes."]}}